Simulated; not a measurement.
{"title": "Selective deposition: MoCl₅ [molybdenum pentachloride] on a layer of the inhibitor PhSH [benzenethiol] on bare W(110)", "layer": {"each_molecule_binds_by": "PhSH → C₆H₅S* + ½ H₂", "molecules_in_the_full_cell": 3, "molecules_per_nm2": 2.0, "note": "The layer is taken as given here, whether or not it would form and last at a process's temperature."}, "notation": "A star marks what is bound to the surface, and an inhibitor's group is written as its formula in square brackets.", "series": [{"series": "Selective deposition: MoCl₅ [molybdenum pentachloride] on a layer of PhSH [benzenethiol] on each surface", "what_changes": "the surface"}, {"series": "Selective deposition: each precursor on a layer of PhSH [benzenethiol] on bare W(110)", "what_changes": "the precursor"}, {"series": "Selective deposition: MoCl₅ [molybdenum pentachloride] on a layer of each inhibitor on bare W(110)", "what_changes": "the inhibitor"}], "method": {"slab": "The slab was cut from the bulk crystal, with 4 atomic layers. The lowest 2 are held at the bulk's places. Its pattern was then repeated in a wider cell. Learned potentials proposed the layer's packing. For this record DFT relaxed all but the 42 held atoms of the slab's 120 (W₈₄C₁₈H₁₅S₃), in a periodic cell of 12.94 by 12.94 Å at 118° (1.48 nm²) that is 27.5 Å high. Those atoms and that height are the full layer's.", "dft": "Plane-wave PAW DFT, with a cutoff of 510 eV (around which the plane waves fade out), a 2×2 mesh of k-points shifted from Γ by 0.5 and 0.5 of a step, Gaussian smearing of 0.2 eV and a dipole correction. Each gas is one molecule in a box, at the same cutoff. Structures were converged on r²SCAN+rVV10's own forces, to 0.05 eV/Å, or at worst 0.1, unless a doubt says otherwise, by our optimiser, in which a learned potential only chooses the next point. Each energy is then a single point with a search for lower electronic states, magnetic ones included. The values in optB88-vdW and rev-vdW-DF2 are such single points on r²SCAN+rVV10's structures, and not those methods' own minima or saddles.", "search": "The structures were proposed by the potential PET-MAD (PET-MAD-S 1.6, learned from r²SCAN without spin), with D3(BJ) added. For binding, the whole precursor was dropped on the layer from up to 32 starts, and the lowest were briefly annealed with the layer. A reaction's own start counts as bound too, unless the potential's way in to it has a hump that would hinder it. A lower start behind such a hump is noted, or listed as a reaction if it binds by over 1.8 eV. Each search's energies count from the lowest, in DFT, of a few forms of the layer alone, among them any lower one that it had itself made. These reactions were searched, unless a note says otherwise: the sort that is fastest on the clean face and up to two others, at the roomiest places that the layer leaves, and the likeliest of a few sorts of attack on the inhibitor. For each, the precursor was lowered into the layer from up to 32 starts, held with its bonds half made, and annealed. The lowest structures were climbed to saddles, or scanned along those bonds. Where the top was low, the precursor was also drawn back out by stages, to look for a higher point on its way in. DFT then converged the best path's top and its products, but didn't follow the path between them. A saddle has a negative curvature in DFT along the reacting bonds, and may have soft unstable motions besides. Where none was reached, the top is a structure that springs held, without the springs' energy, which can lie above or below the true saddle. Where the way in has a top too, the values are for the one whose free energy at 500 K is estimated to be higher, and each rate takes whichever is higher by its own method and temperature. A second learned potential also annealed some of the best structures, and its structure is used where DFT found that clearly lower. A lower pose or path, or another reaction altogether, may exist.", "warnings": "The optimiser's points go through the program's interface for dynamics, which can warn of a trajectory's energy whenever the search jumps to an unrelated structure. A real change of electronic state at a given structure shows against its single point, and is then listed as a doubt.", "states": "All of these are r²SCAN+rVV10's, unless a key names another method. An atom's number is its place in the cell, and a bonded neighbour is any atom within about 1.3 times the sum of the covalent radii, which at a saddle can be a mere contact. Energies count from the surface before the step, with any arriving gas far away. Atoms' moments are Hirshfeld's. The dipole is the whole cell's, and is positive where its positive end is on top. The room above a site is the mean distance to the inhibitors' nearest heavy atom from points 1.5, 3 and 4.5 Å above it, each counted up to 6 Å. Positions are those of the precursor and the atoms that hold it, with the vacuum along +z.", "rates": "Rates are by transition-state theory, from each named method's energies on r²SCAN+rVV10's structures, with a value for each temperature. The spread is the range of the methods' logarithms. rev-vdW-DF2 and optB88-vdW are close kin, so their agreement shows little. Gases are ideal, with their translation, rigid rotation, symmetry number and spin. Vibrations from the clean face are r²SCAN+rVV10's harmonic ones for the same sort of state without the inhibitor, so they leave out any entropy that crowding takes. Estimated vibrations come from a rule of ours, which turns a gas's rigid motions into soft vibrations and is fitted to calculated ones, so their prefactors are only typical ones. On 919 calculated states, most of them outside that fit, it misses the free energy's thermal part by 12% on average (about 13-fold in a rate at 280 °C), and by far more with bulky ligands, so it's shifted to match a like calculated state where there is one. Every site is taken to cover 0.2 nm², to match the calculated one, to ignore its neighbours and to trap each molecule that strikes it while it's empty. Desorption follows from that by detailed balance. “At once” marks a constant over kT/h, about 10¹³ s⁻¹, where this theory fails and no spread is given. A reaction's rate is how fast an unreacted site is converted for good, if that were its only reaction. A product can fall back until its by-product leaves, or until a further step uses it up, which is assumed to take a second. Only the time that a site spends unreacted is counted, so a rate can exceed that step's. The rate includes the wait for a molecule, so it can't exceed the collisions, and methods that all reach that limit may still differ on the barrier. Tunnelling, other conformers and a weakly bound molecule's free gliding are left out, so the spread isn't the whole error. These are single steps on an ideal face, and not rates of growth."}, "known_errors": ["This method's transition states missed our check against measurements: r²SCAN+rVV10 put 18 of 19, mostly of small molecules on silicon and metals, lower against the gas than experiments do, and was off by 0.38 eV on average (76% of their mean size, or 3.7 decades in a rate at 250 °C), and rev-vdW-DF2 by 0.30 eV (59%). A second check judged r²SCAN+rVV10's mean errors by pass marks that we fixed beforehand. Its measurements are mostly of small molecules, and its desorptions mostly of weakly bound ones, near 200 K. The 55 free-energy barriers to desorption from metals were 22% off, mostly too high, which passes, but is no better than guessing one value for all (rev-vdW-DF2 was 30% off, mostly too low, and misses). Without Au and Ag r²SCAN+rVV10's error is 32%, which would miss. The 31 on bare oxides and graphite were 18% off, which passes (rev-vdW-DF2 was 29% off, and misses). The 20 prefactors of desorption were 1.5 decades off, mostly too high, which only just passes, but is no better than guessing one value for all. The 16 free-energy barriers to a first reaction on metals were 26% off, mostly too low, which misses (rev-vdW-DF2 was 26% off, mostly too low, and misses). The 14 free-energy barriers to a layer's decomposition on metals were 51% off, mostly too high, which misses, and is no better than guessing one value for all (rev-vdW-DF2 was 50% off, and misses). The worst was four times too high, in a perfect layer that left its fragments no free site, and 3 more layers gave no value. The 10 chances that a precursor reacts at a collision were 4.2 decades off, too high in 8, which misses, and is no better than guessing one value for all (rev-vdW-DF2 was 4.0 decades off, too high in 8, and misses). About half of those references are our estimates from the dose that saturates a face, whereas the calculation is for its best site. The 12 chances that H₂ or CH₄ reacts at a collision with a metal were 1.6 decades off, too high in 12, which passes (rev-vdW-DF2 was 1.0 decades off, too high in 10, and passes). The 43 full layers' densities were 27% off, which misses. On metals the outcome was right for 42 of 43 molecules that react on heating, and 18 of 27 that leave whole, which misses. Another 5 of its slowest cases hadn't ended. No rate was checked for a precursor of Mo, Ru or Hf, on a native oxide, or for any precursor on a layer.", "The layer is one packing in a small periodic cell, on an ideal slab, and a missing molecule repeats in every cell. A real layer has a range of gaps, and boundaries and dirt, and can spread aside to make room. A co-reactant can also change it, as by hydrolysing a silane's remaining ligands. So these numbers don't say whether a real film grows. No barrier in a layer has been checked against a measurement.", "Forty cases on layers were searched again, from another seed and with twice the effort. In r²SCAN+rVV10, 76 bound states moved by 0.06 eV on average (5% of the binding), and three were lower by 0.2 to 0.9 eV. 126 reactions' tops moved by 0.15 eV (13% of their mean distance from the gas's level): 12 were lower by 0.2 to 1.3 eV, and 14 higher by 0.2 to 1.0. So the fastest rate at 250 °C moved over a hundredfold on 17 of 75 faces. Both searches share their potentials and their rules for sites, and can miss the same path.", "Outside the rates, energies are electronic ones, extrapolated to no smearing, with no zero-point, thermal or entropy terms and no spin–orbit coupling. They hold for this slab and coverage, and the slab's size wasn't varied for this case.", "These are calculated steps on ideal slabs, and no forecast of whether or where a film grows, even where the methods agree. A rule that we built on such steps called 22 of 50 published cases of selective deposition rightly (44%), where always saying “no selectivity” gets 25."], "on_the_layer_with_one_molecule_missing": {"the_layer_alone": {"room_above_the_roomiest_site_Å": 4.6, "work_function_eV": 3.92, "dipole_e_Å": 0.93}, "binding": {"value": {"quantity": "adsorption energy of the whole precursor, which is negative where it binds", "eV": {"r²SCAN+rVV10": -6.98, "optB88-vdW": -6.33, "rev-vdW-DF2": -6.4}, "agreement": "The slab's 3 methods with dispersion agree on the sign, and span 0.65 eV, or 9% of r²SCAN+rVV10's value."}, "held_by": "bonding of its Mo to the face's W and bonding of its Cl to the face's W", "shortest_distances_Å": {"its Mo to the face's W": 2.77}, "height_of_its_Mo_above_the_undisturbed_layer's_highest_heavy_atom_Å": 0.0, "bader_charge_of_the_bound_molecule_e": -1.89}, "reactions": [{"sort": "scission of its Mo–Cl bond", "equation": "MoCl₅ → MoCl₄* + Cl*", "outcome": "Its products didn't keep their bonds as DFT relaxed them."}], "not_searched": ["No further reaction was searched, since in the learned potential the precursor reacts freely with the face itself."], "note_on_the_rates": "The bound precursor hardly leaves at these temperatures, so its metal is taken up however slowly it then reacts.", "rates": {"celsius": [250, 400, 550], "gas_pressure_Pa": 10, "log10_collisions_with_a_site_per_second": [4.1, 4.1, 4.0], "the_whole_molecule": {"vibrations": "estimated", "entropy_of_adsorption_J_per_mol_K_at_400_C_and_1_bar": -207, "desorption": {"log10_prefactor_per_second_at_400_C": 18.7, "arrhenius_activation_energy_eV_at_400_C": {"r²SCAN+rVV10": 6.9, "rev-vdW-DF2": 6.32, "optB88-vdW": 6.25}, "log10_rate_constant_per_second": {"r²SCAN+rVV10": [-47.8, -33.0, -23.6], "rev-vdW-DF2": [-42.2, -28.6, -20.0], "optB88-vdW": [-41.5, -28.1, -19.6], "spread": [6.3, 4.9, 4.0]}}, "log10_share_of_sites_taken_if_it_did_not_react": {"r²SCAN+rVV10": [0.0, 0.0, 0.0], "rev-vdW-DF2": [0.0, 0.0, 0.0], "optB88-vdW": [0.0, 0.0, 0.0], "spread": [0.0, 0.0, 0.0]}}}, "notes_on_the_results": {"doubts": ["No reaction with lasting products was found, which doesn't show that there is none."]}}, "run_times": ["annealing of the layer with the learned potential PET-MAD and D3(BJ), 2 runs (108 to 120 atoms): 170 to 252 s each on 16 vCPUs (Intel Xeon).", "search for the precursor's poses on the layer with the learned potential PET-MAD and D3(BJ), 2 runs (114 to 126 atoms): 551 to 615 s each on 16 vCPUs (AMD EPYC).", "search for the precursor's reaction in the layer with the learned potential PET-MAD and D3(BJ), 3 runs (114 to 126 atoms): 1,193 to 2,678 s each on 16 vCPUs (AMD EPYC, Intel Xeon).", "r²SCAN+rVV10 relaxation of a molecule in the DFT code, with the learned potential PET-MAD choosing the steps (6 atoms): 102 s on 8 vCPUs (AMD EPYC).", "r²SCAN+rVV10 single point of a molecule in the DFT code, with a search for lower electronic states (6 atoms): 49 s on 8 vCPUs (AMD EPYC).", "r²SCAN+rVV10 relaxation, with the learned potential PET-MAD choosing the steps, 8 runs (114 to 126 atoms): 413 to 3,457 s each on 32 vCPUs (AMD EPYC, Intel Xeon).", "anneals by molecular dynamics, and relaxations with a learned potential, and not DFT, 6 runs (114 to 126 atoms): 71 to 191 s each on one shared H100.", "r²SCAN+rVV10 relaxation, with the learned potential PET-MAD choosing the steps, 3 runs (108 to 120 atoms): 57 to 374 s each on 16 vCPUs (AMD EPYC, Intel Xeon).", "r²SCAN+rVV10 single point, with a search for lower electronic states, 2 runs (108 to 120 atoms): 791 to 1,455 s each on 16 vCPUs (AMD EPYC, Intel Xeon).", "r²SCAN+rVV10 single point, with a search for lower electronic states, 9 runs (114 to 126 atoms): 322 to 1,289 s each on 32 vCPUs (Intel Xeon).", "r²SCAN+rVV10 search for a saddle in the DFT code, with the learned potential PET-MAD choosing the steps, 3 runs (114 to 126 atoms): 1,020 to 3,442 s each on 32 vCPUs (AMD EPYC, Intel Xeon).", "rev-vdW-DF2 single point, with a search for lower electronic states, 2 runs (108 to 120 atoms): 1,225 to 1,332 s each on 16 vCPUs (Intel Xeon).", "optB88-vdW single point, with a search for lower electronic states, 2 runs (108 to 120 atoms): 498 to 1,167 s each on 16 vCPUs (AMD EPYC, Intel Xeon).", "rev-vdW-DF2 single point of a molecule in the DFT code, with a search for lower electronic states (6 atoms): 35 s on 8 vCPUs (AMD EPYC).", "optB88-vdW single point of a molecule in the DFT code, with a search for lower electronic states (6 atoms): 52 s on 8 vCPUs (AMD EPYC).", "rev-vdW-DF2 single point, with a search for lower electronic states, 9 runs (114 to 126 atoms): 180 to 1,554 s each on 32 vCPUs (AMD EPYC, Intel Xeon).", "optB88-vdW single point, with a search for lower electronic states, 9 runs (114 to 126 atoms): 195 to 823 s each on 32 vCPUs (AMD EPYC, Intel Xeon)."]}